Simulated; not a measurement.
{"formula": "AlO(OH)", "space_group": "Pmn2_1", "property": "relaxed structure and formation energy", "method": {"name": "r²SCAN", "program": "dft", "known_error": "On oxides and halides in our tests, it missed measured formation enthalpies by 0.07 eV per atom and volumes by 1% on average. Its competing phases and elements may have used any of our builds. Put on one zero, their energies agreed within 0.13 meV per atom in nine of ten, but about one magnetic run in fifty ended in another state."}, "notes": ["A learned potential took the relaxation's first steps, and DFT finished it. No distortion of lower symmetry was looked for, except any that an order of spins or orbitals brings, so the crystal may be unstable against one.", "The hull is built from a list of measured and predicted phases of these elements, in the same method. Most of those were relaxed by a learned potential and then loosely by DFT, which in a few left the potential's cell as it was.", "The formation energy leaves out zero-point energy, which matters with so much hydrogen.", "A label such as O1 counts that element's sites, in the structure's order.", "The measured crystal that matches it was made under high pressure, and may be only metastable at normal pressure.", "The formation energy is relative to fcc Al, O₂ molecules and H₂ molecules.", "A real form can lie above another if it is made at high pressure or temperature. DFT can also misrank two forms, as r²SCAN puts rutile above anatase, and hcp Co above bcc.", "The gap in r²SCAN is typically 20 to 30% too narrow, by our tests."], "structure": {"cell": {"a": 2.832, "b": 4.226, "c": 4.715}, "sites": [["Al", "2a", 0, 0.2235, 0], ["O", "2a", 0, 0.0008, 0.3413], ["O", "2a", 0, 0.5009, 0.6454], ["H", "2a", 0, 0.3068, 0.5176]], "relaxed_in": "r²SCAN", "before_relaxation": {"source": "a measured one from the Crystallography Open Database", "space_group": "Pmn2_1", "cell": {"a": 2.832, "b": 4.224, "c": 4.712}, "sites": [["Al", "2a", 0, 0.2251, 0], ["O", "2a", 0, 0.0013, 0.344], ["O", "2a", 0, 0.5008, 0.647], ["H", "2a", 0, 0.3002, 0.5166]]}}, "values": {"formation_energy_eV_per_atom": -2.471, "energy_above_hull_meV_per_atom": 26, "cohesive_energy_eV_per_atom": 5.37, "band_gap_eV": 6.86, "gap_is_direct": true, "least_direct_gap_eV": 6.86, "density_g_per_cm3": 3.53, "volume_Å3_per_atom": 7.05, "magnetic_order": "none", "dimensions_of_bonding": 3, "is_polar": true, "nearest_neighbours_Å": {"O–H": 1.02, "Al–O": 1.86}, "neighbours": {"Al": "6 O (3 at 1.86, 2 at 1.96 and 1 at 2.04 Å) [AlO₆ octahedron, angles 84 to 99°]", "O1": "1 H at 1.54 Å (bonded to another atom) and 3 Al at 1.86 Å", "O2": "1 H at 1.02 Å and 3 Al (2 at 1.96 and 1 at 2.04 Å)", "H": "1 O at 1.02 Å, facing 1 O at 1.54 Å (O–H···O 176°)"}, "shortest_distances_of_other_pairs_Å": {"Al–Al": 2.83}, "lowest_mixture_of_other_formulas": [{"formula": "Al5O7(OH)", "space_group": "P6_3mc", "share_of_atoms": 0.5, "formation_energy_eV_per_atom": -3.071, "structure_is_from": "the Materials Project"}, {"formula": "Al(OH)3", "space_group": "P2_12_12_1", "share_of_atoms": 0.5, "formation_energy_eV_per_atom": -1.881, "structure_is_from": "the Materials Project"}], "energy_above_that_mixture_meV_per_atom": 5}, "measured": ["Measured at an unlisted temperature: a = 2.832 Å, b = 4.224 Å and c = 4.712 Å (Komatsu et al., Physics and Chemistry of Minerals 38, 727, 2011; COD 1544547). That crystal was made under high pressure. The relaxed volume is 0.1% larger. In the measured cell, the relaxed fractional coordinates put every atom within 0.03 Å of its measured place.", "The measured bulk modulus is 162.9 GPa, at room temperature, by Brillouin scattering, on a single crystal (Wang et al., American Mineralogist, 2022).", "The measured isotropic shear modulus is 145.2 GPa, at room temperature, by Brillouin scattering, on a single crystal (Wang et al., American Mineralogist, 2022).", "The measured longitudinal speed of sound is 10.04 km/s, at room temperature, by Brillouin scattering, on a single crystal (Wang et al., American Mineralogist, 2022).", "The measured transverse speed of sound is 6.41 km/s, at room temperature, by Brillouin scattering, on a single crystal (Wang et al., American Mineralogist, 2022).", "The measured thermal conductivity of the lattice is 10.9 ± 2.2 W/(m K), at room temperature, by time-domain thermoreflectance, on a polycrystal (Hsieh et al., Geophysical Research Letters, 2020).", "The measured elastic constants include C₁₁ = 433.5 GPa, C₁₂ = 52.8 GPa, C₁₃ = 91.9 GPa, C₃₃ = 375.9 GPa, C₄₄ = 166.4 GPa and C₆₆ = 129.2 GPa, at room temperature, by Brillouin scattering, on a single crystal (Wang et al., American Mineralogist, 2022). In this crystal's measurements the axes have been renamed where needed, so that they should be the calculated cell's. The papers may name them otherwise.", "Measured: density 3.533 g/cm³ (δ).", "Measured on Al2O3(H2O) (phase not stated): formation enthalpy -1970.7 kJ/mol (298 K).", "Measured on Al2O3(H2O) (phase not stated): formation enthalpy -479 kcal/mol (298 K).", "Measured on AlO(OH) (boehmite, Cmcm): formation enthalpy -985.3 kJ/mol (298.15 K).", "Measured: volume 7.05 Å³/atom (diffraction)."], "notes_on_the_results": {"notes": ["Through its 6 O, Al shares edges with 2 Al, and corners with 8 Al (Al–O–Al 127 to 129°).", "The crystal lies 26 meV per atom above another structure of this formula, a measured one (COD 9005758) in space group Pnma. That structure has a formation energy of −2.498 eV per atom and 7.4 Å³ per atom, and is listed with 16 atoms in its primitive cell. On its own mesh of k-points, that structure's gap is 6.6 eV in r²SCAN.", "The Al(OH)₃ in the mixture lies 4 meV per atom below a measured form, which is in space group P2_1/c (COD 1200016).", "No moments survive from a start with parallel spins.", "The band gap is direct, at Γ."]}, "run_times": {"relaxation_and_ground_state": ["r²SCAN single point, 2 runs (8 atoms): 5 s (144 k-points, spin-polarised) and 6 s (672 k-points) on 4 vCPUs (AMD EPYC).", "r²SCAN relaxation (8 atoms, 144 k-points, 6 steps): 9 s on 4 vCPUs (AMD EPYC).", "r²SCAN single point with band energies, 2 runs (8 atoms, 144 k-points): 4 s (bands at 16 k-points) and 7 s (bands at 176 k-points) on 4 vCPUs (AMD EPYC).", "Together these used 2.1 vCPU-minutes."]}}